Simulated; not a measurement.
{"formula": "Fe2NiPt3", "space_group": "P4/mmm", "property": "magnetocrystalline anisotropy and orbital moments", "method": {"name": "r²SCAN with spin–orbit coupling, in the projected form, by second variation, summed by tetrahedra", "program": "dft", "known_error": "On 20 ferromagnetic metals in our tests, given their measured structures and orders, it had the measured easy direction for 16 and the anisotropy constant within a factor of two for 10, but another order can reverse its sign. r²SCAN has no unique form for spins that can tilt. On 60 random magnets with small cells, in the DFT code but with smearing, older PAW data and coarser k-meshes, the spin–orbit part in its multicollinear form, which we trust less, differed from the projected form's by a median of 21%, and had the other sign for 6. In the projected form, second variation came within 10% of self-consistent runs for 56 of the 58 of those that had both."}, "notes": ["The anisotropy field is 2K/M, the magnetic hardness is √(K/μ₀M²), and the bound on the energy product is for a coercivity as large as that field.", "With so heavy an element, second variation can be a third off a self-consistent result.", "The anisotropy is for 0 K, and includes the dipolar energy. We haven't tested the orbital moments against measurements.", "An element's sites are numbered as they come in the structure.", "The remaining notes are on the crystal's structure and ground state.", "r²SCAN puts the magnetic metals Cr, Fe and Co too low in energy beside many of their compounds, so one that has been made can seem unstable, most of all where that element is among its competing phases.", "r²SCAN can give a metal moments that are too large, or that the real one lacks, and can choose the wrong order."], "caution": "The crystal's structure or ground state is in some doubt; see the notes after the results.", "values": {"anisotropy_constant_MJ_per_m3": 5.35, "anisotropy_energy_meV_per_magnetic_atom": 0.91, "easy_axis": "c", "direction_is_clear_of_the_k_point_error": true, "anisotropy_field_T": 11, "magnetic_hardness_parameter": 2.13, "bound_on_the_energy_product_kJ_per_m3": 294, "spin_magnetisation_T": 1.22, "orbital_moments_μB": {"spins along c": {"Fe": 0.073, "Ni": 0.086, "Pt1": 0.072, "Pt2": 0.08}, "spins along a": {"Fe": 0.071, "Ni": 0.056, "Pt1": 0.082, "Pt2": 0.099}}}, "structure": {"cell": {"a": 2.718, "c": 11.081}, "sites": [["Fe", "2g", 0, 0, 0.331], ["Ni", "1a", 0, 0, 0], ["Pt", "1d", 0.5, 0.5, 0.5], ["Pt", "2h", 0.5, 0.5, 0.1631]], "relaxed_in": "r²SCAN", "starting_structure": "a calculated one from the Alexandria database"}, "ground_state": {"method": "r²SCAN", "program": "dft", "energy_above_hull_meV_per_atom": 51, "magnetic_order": "ferromagnetic"}, "notes_on_the_results": {"notes": ["Spin–orbit coupling is added to the collinear state by second variation. In r²SCAN the spin moments within atomic spheres are Fe 3.31, Ni 1.04, Pt1 0.41, Pt2 0.40 μB. The magnetic atoms are taken to be those of Fe and Ni.", "The easy axis is c. Spins at right angles to it, along a, cost 0.91 meV per magnetic atom more, so K = 5.35 MJ/m³, to within about 0.15 from the k-points and how they are summed.", "In meV per magnetic atom, the energy along a less that along c is made of +0.92 from spin–orbit coupling in second variation with smearing, +0.04 from removing the smearing and −0.04 from the dipolar fields between the atoms (without a sample's shape). Half the change in each element's spin–orbit energy is Fe −0.29, Ni +0.11, Pt +0.89. That splits what two elements cause together equally between them, and would add up to the first part if second order were exact.", "Orbital moments are means over a site's atoms, projected on orthogonalised (Löwdin) atomic orbitals, in second variation, and positive where parallel to the atom's spin.", "The dipolar part is summed over the spin density of the run without spin–orbit coupling. It leaves out each atom's field on itself, taking an atom to be all the points that lie nearest to it.", "In its projected form, r²SCAN sees the spin density only along the direction that is being tested, so a tilt of the spins away from that direction has no exchange field.", "The finest k-mesh has 17,496 points. The directions' energies are summed on it by tetrahedra, which have no smearing but converge more slowly with the k-mesh. The density, the spin and orbital moments and the elements' shares have a Gaussian smearing of 0.1 eV. The PAW data and the cutoff, of 627 eV, are the defaults of the DFT code.", "The remaining notes are on the crystal's structure and ground state.", "Another structure of this formula, one from Alexandria in space group Cmmm, lies 43 meV per atom below the crystal."]}, "run_times": {"this_property": ["r²SCAN single point (6 atoms, 648 k-points, spin-polarised): 19 s on 4 vCPUs (Intel Xeon).", "NumPy and SciPy, dipolar sum over the spin density: 2 s on 4 vCPUs (Intel Xeon).", "r²SCAN single point with force-theorem magnetic anisotropy, continued from the converged state, 2 runs (6 atoms, 648 k-points, spin-polarised): 3.3 min (5,184-point k-mesh for the non-self-consistent bands) and 7.8 min (17,496-point k-mesh for the non-self-consistent bands) on 4 vCPUs (Intel Xeon).", "Together these used 46 vCPU-minutes."]}}